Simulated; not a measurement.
{"formula": "Ag4PdF5", "space_group": "I4/m", "property": "magnetic moments under pressure", "method": {"name": "r²SCAN, from cells of slightly less and more volume with the shape and atoms relaxed, at 0 K", "program": "dft", "known_error": "In our tests of r²SCAN on three strongly magnetic metals, the net moment's fall with pressure was within 12% of the measured one in two of them, but three times too small in YFe₂, and in 29 crystals whose d ln m/d ln V was 1 or more, another meta-GGA found no magnetic order in half, and typically differed by a factor of two in the rest."}, "notes": ["The remaining notes are on the crystal's structure and ground state.", "Without a U, r²SCAN can turn an insulating oxide or halide with moments into a metal.", "r²SCAN can give a metal moments that are too large, or that the real one lacks, and can choose the wrong order."], "caution": "The crystal's structure or ground state is in some doubt; see the notes after the results.", "values": {"log_moment_slope_with_log_volume": -0.74, "hydrostatic_bulk_modulus_GPa": 54.6}, "structure": {"cell": {"a": 8.42, "c": 4.142}, "sites": [["Ag", "8h", 0.1434, 0.4113, 0], ["Pd", "2a", 0, 0, 0], ["F", "2b", 0, 0, 0.5], ["F", "8h", 0.1354, 0.781, 0]], "relaxed_in": "r²SCAN", "starting_structure": "a calculated one from the Alexandria database"}, "ground_state": {"method": "r²SCAN", "program": "dft", "energy_above_hull_meV_per_atom": 38, "magnetic_order": "antiferromagnetic"}, "notes_on_the_results": {"notes": ["With 2% less and more volume (steps of 0.02 in ln V), and the shape and atoms relaxed, in the same magnetic order, the pressure changes by +1.00 and −1.18 GPa, which is a bulk modulus of 54.6 GPa. Each 1% of volume changes a by 0.65% and c by −0.30%.", "The integral of the spin density's size, which is 0.18 μB per atom, changes by +1.21% when squeezed and by −1.75% when stretched, so d ln m/d ln V is −0.74.", "The remaining notes are on the crystal's structure and ground state.", "Against the structure on which the magnetic orders were first compared, the lowest one's relaxation strains the crystal by up to 2.8% and shifts atoms by up to 0.09 Å."]}, "run_times": {"this_property": ["r²SCAN relaxation in a fixed cell, 11 runs (20 atoms, 330 k-points, spin-polarised): from 1.7 min to 6.0 min (both of those: 4 steps) on 16 vCPUs, summing to 45 min."]}}